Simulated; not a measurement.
{"material": "amorphous SiO₂/largely crystalline HfO₂ with an oxide layer of 75% In and 25% Ge", "family": "dipole layers between amorphous silica and largely crystalline hafnia", "design": {"dopant": "Ge", "codopant": "In", "share": 75}, "added_cations_1e14_per_cm2": {"Ge": 1.81, "In": 5.44}, "method": "Learned potentials made this structure. NEP89 quenched the two films, and PET-MAD relaxed them, and then, with every mass set to 25 u, melted the middle of the stack at 5000 K, held it at 3200 K for 4.5 ps, cooled it to 1400 K in 9 ps and then to 100 K, and relaxed it. r²SCAN at 500 eV (PAW, Γ point, dipole correction) then relaxed it for up to 12 steps, towards 0.12 eV/Å. Atoms tagged 0 stayed where the potentials put them, and those tagged 2 moved as one body. The undoped stacks' and crystalline oxides' values were calculated beforehand in the DFT code, with the same PAW files. A threshold shift is the vacuum step of a blank, which is the same stack with a layer of HfO₂, less this stack's.", "check_against_measurements": "This method missed its check: for six elements, differences between mean shifts were 0.32 V off, where 0.25 was allowed and predicting no change gives 0.44. That supports a large change's direction, and not its size. The other quantities are unchecked. No measured shift was compared for Ge. No measured shift was compared for In.", "limits": "There is no silicon channel, gate metal or fixed charge, and the layer was put at the interface by hand. The potentials have no explicit long-range electrostatics. PET-MAD's energies favour large dipoles more than r²SCAN's do, so it probably exaggerates differences between layers. The slab's free faces can set its gap. The melt's height is fixed by an assumed volume for each oxide, which the added thickness mostly repeats.", "note": "This is one small glass. Its step scatters from glass to glass by 0.6 to 1.2 V, depending on the layer, so only the mean of many is a prediction. A state's shares are as the DFT code divides it among the atoms, and another division would give other shares.", "zero_of_the_shifts": "The blank only adds HfO₂ to HfO₂, which should shift nothing, yet its vacuum step lies 0.26 ± 0.05 V from that of the stack with no layer, for an unknown cause. So the zero of these shifts is unsure by about that much, and those from the blank were mostly more negative than the measured ones. This layer's mean shift is negative from the blank and positive from the stack with no layer, so the calculation doesn't show which way it moves a threshold.", "threshold_shift_of_all_cells_V": {"mean": -0.143, "standard_error": 0.076, "cells": 127, "mean_from_the_stack_with_no_layer": 0.118}, "r2SCAN": {"vacuum_step_hafnia_less_silica_eV": -0.8, "slab_gap_eV": 2.642, "highest_filled_state_shares": {"Si": 0.0, "O": 0.95, "Hf": 0.01, "Ge": 0.0, "In": 0.04}, "lowest_empty_state_shares": {"Si": 0.04, "O": 0.56, "Hf": 0.03, "Ge": 0.02, "In": 0.35}, "threshold_shift_V": -0.816, "largest_force_left_eV_per_angstrom": 0.673, "dopants": {"Ge": {"effective_coordination_number": 3.87, "oxygen_bond_angstrom": 1.76, "share_of_its_oxygens_on_Si": 0.12, "share_of_its_oxygens_on_Hf": 0.62}, "In": {"effective_coordination_number": 4.38, "oxygen_bond_angstrom": 2.118, "share_of_its_oxygens_on_Si": 0.37, "share_of_its_oxygens_on_Hf": 0.47}}, "Si_O_Si_bridges": 44, "oxygens_on_one_Si": 8, "O_O_bonds": 0}, "structure_from_the_learned_potentials": {"cell_angstrom": [10.5, 10.5, 29.0], "elements": "Si O Si O O O O O O Si O O O O Si Si O Si O Si O O O O Si O Si Si O O Si O O Si Si Si O O O Si O Si O O O Si Si Si Si O O O O O O O O O O O Si Si O O Si O O Si O O O O Hf O O O O O O O O O O O Hf Hf Hf O Hf O O O O O Hf Hf O O Hf O Hf O O O Hf O O O O Hf Hf O O Hf O O O O Hf Hf O O Hf Hf O O Hf O O Hf O O O Hf Hf O O O Hf O Hf O Hf O O O O Ge In O In In O Ge O In In O O O In O O O O", "tags": "111010101100101011100001100001100000100110101101111001101110001000011100111121222112111212221112212122221211222122212111211211122111122112212222111111111111111111111", "positions_angstrom": [[4.265, 9.65, 11.829], [10.327, 1.197, 10.438], [5.942, 5.724, 16.228], [9.895, 1.526, 6.193], [8.747, 2.648, 12.218], [2.95, 8.216, 5.47], [5.888, 9.443, 11.831], [3.954, 6.67, 8.895], [7.391, 4.995, 12.757], [9.93, 1.54, 12.036], [7.539, 0.433, 5.424], [5.524, 9.154, 5.396], [1.424, 4.595, 11.856], [8.316, 4.594, 7.836], [6.86, 8.879, 10.715], [4.426, 3.384, 8.718], [3.411, 3.143, 12.528], [7.229, 4.672, 9.018], [2.034, 2.48, 10.364], [0.412, 2.685, 6.736], [1.203, 8.597, 7.382], [1.874, 0.763, 8.36], [1.94, 2.366, 6.319], [7.634, 6.185, 9.519], [8.845, 6.893, 10.321], [10.326, 4.081, 6.171], [7.068, 9.426, 5.866], [8.041, 10.284, 8.465], [0.317, 2.795, 8.364], [5.966, 8.14, 9.601], [1.9, 3.074, 11.862], [9.375, 7.399, 7.416], [2.1, 6.208, 6.965], [9.219, 7.242, 5.798], [4.06, 9.236, 6.125], [2.875, 1.327, 7.17], [0.816, 2.189, 12.66], [3.12, 4.274, 8.39], [8.546, 5.795, 5.473], [7.437, 3.592, 11.955], [7.953, 7.838, 11.377], [1.636, 7.568, 6.192], [6.923, 8.818, 14.109], [5.764, 4.244, 8.365], [7.426, 3.761, 10.328], [4.642, 2.333, 11.734], [8.265, 1.59, 6.301], [4.424, 8.209, 9.141], [0.916, 5.954, 11.143], [4.629, 2.912, 10.236], [7.653, 10.102, 10.004], [0.289, 7.352, 5.266], [3.415, 0.221, 6.126], [1.167, 7.078, 12.266], [3.7, 9.006, 10.4], [9.588, 9.929, 8.13], [5.879, 6.065, 17.825], [4.167, 0.784, 11.797], [9.574, 0.188, 12.795], [7.849, 1.303, 7.88], [10.303, 8.498, 8.179], [2.657, 5.803, 8.439], [1.565, 6.045, 9.641], [7.112, 9.356, 7.498], [8.732, 4.411, 6.292], [4.313, 8.902, 7.676], [8.168, 8.371, 5.264], [0.974, 1.725, 9.391], [3.715, 9.021, 13.19], [9.964, 7.935, 9.687], [4.19, 2.051, 7.816], [7.878, 3.098, 5.8], [4.414, 9.764, 18.19], [9.785, 5.362, 17.804], [0.777, 5.712, 20.032], [9.737, 0.03, 18.246], [0.831, 4.152, 23.735], [2.825, 3.662, 19.299], [4.332, 4.152, 23.735], [0.832, 9.401, 23.735], [9.584, 1.742, 21.726], [4.325, 0.687, 19.984], [7.769, 5.822, 20.054], [7.832, 9.4, 23.734], [7.908, 9.554, 18.166], [4.317, 4.71, 18.43], [6.161, 7.191, 19.604], [4.334, 9.4, 23.735], [2.503, 7.389, 19.56], [6.083, 9.718, 21.915], [6.081, 1.745, 21.726], [9.584, 9.717, 21.914], [4.309, 9.406, 16.125], [2.599, 5.999, 18.054], [0.676, 6.869, 14.219], [2.582, 8.25, 23.306], [4.329, 6.96, 23.673], [8.015, 10.325, 16.13], [9.583, 3.001, 23.308], [9.318, 7.644, 14.06], [4.333, 5.585, 22.205], [7.835, 4.151, 23.736], [7.835, 6.959, 23.676], [4.334, 1.711, 23.682], [9.448, 6.9, 19.406], [2.582, 4.47, 21.917], [10.32, 5.318, 15.042], [3.115, 1.149, 17.787], [9.583, 4.465, 21.913], [6.083, 3.0, 23.309], [9.583, 8.25, 23.306], [1.832, 3.469, 16.678], [0.833, 6.959, 23.679], [4.334, 0.338, 22.21], [2.577, 6.996, 21.722], [4.435, 5.863, 20.063], [0.833, 1.71, 23.681], [0.974, 0.414, 16.323], [1.124, 4.529, 18.367], [0.632, 9.175, 17.388], [2.584, 1.748, 21.727], [5.53, 3.362, 19.016], [9.597, 1.475, 19.568], [2.583, 3.002, 23.31], [0.943, 0.526, 20.147], [0.622, 8.147, 19.325], [2.462, 1.73, 19.634], [6.084, 4.468, 21.917], [6.084, 6.993, 21.723], [6.266, 1.702, 19.586], [7.953, 8.276, 19.756], [3.096, 2.019, 14.945], [7.83, 0.379, 20.109], [7.834, 0.335, 22.208], [0.832, 5.587, 22.206], [6.118, 8.573, 18.03], [6.086, 2.703, 12.341], [7.833, 1.709, 23.677], [0.834, 0.338, 22.209], [5.474, 6.73, 15.055], [7.835, 5.584, 22.206], [9.586, 6.993, 21.724], [6.083, 8.25, 23.305], [2.584, 9.722, 21.918], [1.295, 8.197, 15.591], [0.537, 2.762, 19.058], [7.527, 5.495, 15.794], [2.15, 1.672, 16.352], [5.84, 10.283, 15.068], [9.785, 5.782, 11.008], [3.193, 4.059, 14.96], [8.819, 9.648, 14.304], [2.539, 8.924, 18.084], [9.157, 4.802, 16.204], [9.125, 3.108, 16.08], [7.554, 1.933, 16.547], [3.559, 7.876, 14.934], [2.628, 5.994, 14.581], [6.135, 1.749, 15.132], [9.284, 8.093, 17.552], [7.384, 6.801, 13.735], [4.834, 4.495, 16.296], [8.033, 2.388, 18.615], [4.328, 8.37, 19.736], [6.142, 0.551, 17.945]]}, "structure_after_r2SCAN": {"cell_angstrom": [10.5, 10.5, 29.0], "elements": "Si O Si O O O O O O Si O O O O Si Si O Si O Si O O O O Si O Si Si O O Si O O Si Si Si O O O Si O Si O O O Si Si Si Si O O O O O O O O O O O Si Si O O Si O O Si O O O O Hf O O O O O O O O O O O Hf Hf Hf O Hf O O O O O Hf Hf O O Hf O Hf O O O Hf O O O O Hf Hf O O Hf O O O O Hf Hf O O Hf Hf O O Hf O O Hf O O O Hf Hf O O O Hf O Hf O Hf O O O O Ge In O In In O Ge O In In O O O In O O O O", "tags": "111010101100101011100001100001100000100110101101111001101110001000011100111121222112111212221112212122221211222122212111211211122111122112212222111111111111111111111", "positions_angstrom": [[4.298, 9.57, 11.787], [10.366, 1.083, 10.369], [6.461, 5.053, 15.985], [9.895, 1.526, 6.193], [8.724, 2.356, 12.111], [2.95, 8.216, 5.47], [5.945, 9.536, 11.787], [3.954, 6.67, 8.895], [7.468, 4.735, 12.628], [9.962, 1.319, 11.974], [7.539, 0.433, 5.424], [5.524, 9.154, 5.396], [1.356, 4.512, 11.886], [8.316, 4.594, 7.836], [6.916, 8.87, 10.714], [4.426, 3.384, 8.718], [3.376, 2.999, 12.526], [7.244, 4.597, 9.029], [2.01, 2.487, 10.349], [0.412, 2.685, 6.736], [1.203, 8.597, 7.382], [1.874, 0.763, 8.36], [1.94, 2.366, 6.319], [7.65, 6.084, 9.596], [8.88, 6.861, 10.311], [10.326, 4.081, 6.171], [7.068, 9.426, 5.866], [8.041, 10.284, 8.465], [0.317, 2.795, 8.364], [5.999, 8.128, 9.61], [1.841, 2.991, 11.868], [9.375, 7.399, 7.416], [2.1, 6.208, 6.965], [9.219, 7.242, 5.798], [4.06, 9.236, 6.125], [2.875, 1.327, 7.17], [0.804, 2.04, 12.632], [3.12, 4.274, 8.39], [8.546, 5.795, 5.473], [7.456, 3.336, 11.864], [8.009, 7.83, 11.328], [1.636, 7.568, 6.192], [7.165, 8.427, 13.902], [5.764, 4.244, 8.365], [7.441, 3.56, 10.239], [4.599, 2.207, 11.672], [8.265, 1.59, 6.301], [4.462, 8.185, 9.124], [0.97, 5.895, 11.103], [4.585, 2.898, 10.232], [7.683, 10.104, 10.001], [0.289, 7.352, 5.266], [3.415, 0.221, 6.126], [1.452, 6.984, 12.164], [3.718, 8.918, 10.398], [9.588, 9.929, 8.13], [6.459, 5.279, 17.592], [4.061, 0.683, 11.705], [9.708, -0.09, 12.63], [7.849, 1.303, 7.88], [10.303, 8.498, 8.179], [2.657, 5.803, 8.439], [1.536, 5.964, 9.592], [7.112, 9.356, 7.498], [8.732, 4.411, 6.292], [4.313, 8.902, 7.676], [8.168, 8.371, 5.264], [0.973, 1.71, 9.371], [3.999, 8.878, 13.216], [10.001, 7.898, 9.669], [4.19, 2.051, 7.816], [7.878, 3.098, 5.8], [5.081, 8.977, 17.94], [10.391, 4.59, 17.512], [1.418, 4.868, 19.738], [10.395, -0.773, 18.089], [1.501, 3.306, 23.446], [3.427, 2.882, 19.013], [5.003, 3.307, 23.446], [1.502, 8.556, 23.446], [10.254, 0.897, 21.437], [4.989, -0.131, 19.71], [8.435, 4.993, 19.767], [8.503, 8.555, 23.446], [8.543, 8.786, 17.911], [4.921, 3.905, 18.142], [6.811, 6.392, 19.337], [5.004, 8.555, 23.446], [3.17, 6.569, 19.28], [6.753, 8.872, 21.626], [6.751, 0.899, 21.437], [10.254, 8.872, 21.626], [4.836, 8.764, 15.903], [3.219, 5.198, 17.74], [1.057, 6.334, 14.055], [3.252, 7.405, 23.017], [4.999, 6.115, 23.384], [8.841, 9.644, 16.037], [10.254, 2.156, 23.019], [9.693, 7.204, 13.971], [5.003, 4.74, 21.916], [8.505, 3.306, 23.447], [8.505, 6.114, 23.387], [5.004, 0.865, 23.393], [10.091, 6.115, 19.144], [3.252, 3.624, 21.628], [10.738, 4.705, 14.738], [3.822, 0.403, 17.52], [10.254, 3.62, 21.624], [6.753, 2.155, 23.02], [10.254, 7.404, 23.017], [2.448, 2.687, 16.331], [1.503, 6.114, 23.39], [5.004, -0.507, 21.921], [3.247, 6.151, 21.432], [5.08, 5.013, 19.787], [1.504, 0.865, 23.392], [1.652, -0.321, 16.12], [1.724, 3.736, 18.072], [1.255, 8.449, 17.239], [3.255, 0.903, 21.438], [6.115, 2.477, 18.534], [10.25, 0.713, 19.314], [3.253, 2.157, 23.021], [1.626, -0.266, 19.864], [1.29, 7.339, 19.121], [3.126, 0.942, 19.352], [6.754, 3.623, 21.628], [6.754, 6.148, 21.434], [6.922, 0.934, 19.314], [8.587, 7.462, 19.504], [3.912, 1.261, 14.72], [8.472, -0.426, 19.823], [8.504, -0.51, 21.919], [1.502, 4.742, 21.916], [6.767, 7.786, 17.766], [6.052, 2.521, 12.276], [8.503, 0.864, 23.388], [1.504, -0.508, 21.92], [5.92, 6.158, 14.946], [8.505, 4.739, 21.917], [10.256, 6.148, 21.434], [6.753, 7.405, 23.016], [3.254, 8.876, 21.629], [1.81, 7.514, 15.441], [1.2, 1.931, 18.694], [8.043, 4.9, 15.552], [2.869, 0.885, 16.073], [5.748, 9.934, 14.446], [9.834, 5.796, 11.045], [3.677, 3.45, 14.736], [9.076, 9.219, 14.074], [3.2, 8.116, 17.848], [9.644, 4.124, 15.933], [9.543, 2.446, 15.761], [8.111, 1.115, 16.31], [3.965, 7.256, 14.83], [3.065, 5.425, 14.297], [6.928, 1.05, 14.678], [9.947, 7.314, 17.338], [7.729, 6.441, 13.693], [5.376, 3.81, 15.974], [8.681, 1.632, 18.399], [4.991, 7.544, 19.482], [6.791, -0.221, 17.683]]}, "run_times": ["melt and quench of 2 cells with the learned potential PET-MAD, 64 runs (165 atoms): 2,403 to 6,592 s each on 4 vCPUs (AMD EPYC, Intel Xeon).", "r²SCAN relaxation, 128 runs (165 atoms): 144 to 1,420 s each on 16 vCPUs (AMD EPYC, Intel Xeon).", "HSE06 single point, 4 runs (165 atoms): 436 to 690 s each on 16 vCPUs (AMD EPYC, Intel Xeon)."]}